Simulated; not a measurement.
{"formula": "Cr4GeS8", "space_group": "F-43m", "property": "electronic permittivity and Born charges", "method": {"name": "HSE06 perturbation theory, with the ions held, on the structure from r²SCAN, in its magnetic order and averaged over that order's domains", "program": "dft", "known_error": "In our tests of HSE06 on 15 magnetic insulators, beside four in which it gave no value or didn't finish, the electronic permittivity was typically 6% from the measured one, and no crystal's mean error was much over 10%, except in two compounds of Eu, whose values were 20 and 51% too high."}, "notes": ["The indices and the reflectance, at normal incidence, hold well below the gap and above the vibrations, and the polarisability is by Clausius and Mossotti's relation.", "Tensors have x along a and y in the plane of a and b, and a Born tensor is that of the atom at its site's listed position, with a row for each direction of the field. An element's sites are numbered in the structure's order.", "The structure's stability wasn't tested in HSE06.", "The remaining notes are on the crystal's structure and ground state.", "r²SCAN can choose the wrong magnetic order, or give one to a crystal that really has none."], "caution": "Some of these results are doubtful; see the notes after them.", "structure": {"cell": {"a": 9.866}, "sites": [["Cr", "16e", 0.385, 0.385, 0.385], ["Ge", "4a", 0, 0, 0], ["S", "16e", 0.1333, 0.1333, 0.1333], ["S", "16e", 0.6201, 0.6201, 0.6201]], "relaxed_in": "r²SCAN", "starting_structure": "a calculated one, made by putting other elements into a structure from the Materials Project or the Crystallography Open Database and relaxing it with the learned potential PET-OMat"}, "values": {"electronic_permittivity": 8.17, "refractive_index": 2.86, "principal_refractive_indices": [2.859, 2.859, 2.859], "birefringence": 0.0, "reflectance_below_the_gap": 0.232, "electronic_polarisability_Å3_per_formula_unit": 40.4, "electronic_permittivity_tensor": [[8.17, 0, 0], [0, 8.17, 0], [0, 0, 8.17]], "born_charges_e": [{"site": "Cr", "mean": 2.12, "tensor": [[2.12, 0.57, 0.57], [0.57, 2.12, 0.57], [0.57, 0.57, 2.12]]}, {"site": "Ge", "mean": 3.17}, {"site": "S1", "mean": -1.76, "tensor": [[-1.76, -0.36, -0.36], [-0.36, -1.76, -0.36], [-0.36, -0.36, -1.76]]}, {"site": "S2", "mean": -1.16, "tensor": [[-1.16, 0.27, 0.27], [0.27, -1.16, 0.27], [0.27, 0.27, -1.16]]}]}, "ground_state": {"method": "r²SCAN", "program": "dft", "energy_above_hull_meV_per_atom": 19, "magnetic_order": "antiferromagnetic"}, "notes_on_the_results": {"notes": ["Those differ slightly, which adds to the error of any difference between the runs, and can by itself fail a check.", "The field's first k-mesh was too coarse, so HSE06's response is from a finer one.", "Where the gap without exact exchange is narrow or closed, as it is here, HSE06's electronic permittivity can be far off.", "The remaining notes are on the crystal's structure and ground state.", "In its magnetic order, a distortion strains the crystal by up to 0.8% and shifts atoms by up to 0.04 Å, which is averaged out in the structure that is given.", "Without a U, the gap in r²SCAN of a compound with moments on an open d shell can be several times too narrow."]}, "run_times": {"this_property": ["HSE06 single point (26 atoms, 3×3×3 k-mesh, spin-polarised): 80 s on 16 vCPUs (Intel Xeon).", "HSE06 DFPT permittivity and Born charges with their ground state (26 atoms, 3×3×3 k-mesh, spin-polarised): 34 min on 32 vCPUs (AMD EPYC).", "PBEsol+U single point, 6 runs (26 atoms, 36 k-points, spin-polarised): 22 to 57 s each on 4 vCPUs, summing to 4.4 min.", "PBEsol+U single point (26 atoms, 96 k-points, spin-polarised): 20 s on 16 vCPUs (Intel Xeon).", "PBEsol+U search for the lowest filling of the orbitals (26 atoms, 8 k-points, spin-polarised, light settings): 13 s on 4 vCPUs (AMD EPYC).", "PBEsol+U single point with band energies, 2 runs (26 atoms, 96 k-points, spin-polarised): 18 s (bands at 6 k-points) and 31 s (bands at 40 k-points) on 16 vCPUs (Intel Xeon).", "HSE06 DFPT permittivity and Born charges with their ground state (26 atoms, 64 k-points, further k-points of its own for the field's response, spin-polarised): 33 min on 32 vCPUs (AMD EPYC).", "Together these used 37 vCPU-hours."]}}